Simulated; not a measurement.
{"title": "H₂O breaking the Si–Si back bond of (*Si)₃Si(OCH₃), on Si(111), with one H on each top Si atom", "sort": "cleavage of a back bond", "process": "chemical etching, by neutral molecules or atoms in a vacuum, with no ions, light or solvent", "equation": "(*Si)₃Si(OCH₃) + H₂O(g) → (*Si)₂Si(OCH₃)(OH) + *SiH", "notation": "A star marks an atom that is bound to the rest of the solid, a dot a dangling bond, and (g) one molecule or atom in the gas.", "surface": "Si(111), with one H on each top Si atom. On the reacting Si atom, OCH₃ took the place of H.", "molecules": ["H₂O, water"], "series": [{"series": "A molecule breaks one of a surface atom's bonds (the proton's relay: none; the surface: Si(111), with one H on each top Si atom; the site: 1; the bond: to *Si (a back bond); the atom's end groups: (OCH₃); the atom's bonds to the solid: 3)", "what_changes": "the etchant", "here": "H₂O"}, {"series": "A molecule breaks one of a surface atom's bonds (the etchant: H₂O; the proton's relay: none; the surface: Si(111), with one H on each top Si atom; the site: 1; the bond: to *Si (a back bond); the atom's bonds to the solid: 3)", "what_changes": "the atom's end groups", "here": "(OCH₃)"}, {"series": "A molecule breaks one of a surface atom's bonds (the etchant: H₂O; the proton's relay: none; the atom's end groups: (OCH₃); the atom's bonds to the solid: 3; the kind of bond: one to the solid)", "what_changes": "the surface and its site", "here": "Si(111), with one H on each top Si atom; site 1; (*Si)₃Si(OCH₃); bond to *Si (a back bond)"}], "method": {"slab": "The slab was cut from the bulk crystal, with 3 bilayers and an H-capped back. The lowest bilayer and its H are held. For this record DFT relaxed all but the 27 held atoms of the slab's 76 (Si₅₄CH₂₀O), in a periodic cell of 11.53 by 11.53 Å at 120° (1.15 nm²) that is 27.5 Å high. The cell's sides and the held atoms' places were set beforehand, with our DFT code, another plane-wave PAW code.", "dft": "Plane-wave PAW DFT in VASP 6.6.1, with a cutoff of 500 eV, a 2×2 mesh of k-points shifted from Γ by 0.5 and 0.5 of a step, Gaussian smearing of 0.01 eV and a dipole correction. Each gas is one molecule in a box, at the same cutoff. The PAW datasets are VASP's C_GW_new, H_GW, O_GW_new and Si, whose projectors are applied in real space on slabs. Structures were converged on r²SCAN+rVV10's own forces, to 0.03 eV/Å unless a doubt says otherwise, by our optimiser, in which a learned potential only chooses the next point. A few later relaxations took BFGS steps instead. Each energy is then a single point from a fresh start, with its total moment held at a whole number. Where a closed shell on a slab had orbitals that polarise easily, or a narrow gap, a start with opposed moments was tried too, and a triplet if that won, if the gap was narrow or, in r²SCAN+rVV10, if one atom had filled and empty levels close together. A molecule with a small gap was tried at other total moments. Other methods began from r²SCAN+rVV10's moments, and on a slab kept an open shell's total. The lowest state is given, and that search can miss a lower one. The values in HSE06-D3(BJ), rev-vdW-DF2 and RPBE are such single points on r²SCAN+rVV10's structures, and not those methods' own minima or saddles. RPBE has no dispersion term, so can put a state that dispersion binds, as it does a large adsorbed molecule, far too high. Short launches in RPBE start each run, seed its spins, and print the charges of r²SCAN+rVV10's orbitals, which they then hold still. Their energies and forces, of which VASP can warn, aren't used. HSE06's exact exchange is on VASP's coarser grid (PRECFOCK = Fast), which by an estimate puts about 1% of such cases off by 0.02 to 0.05 eV, or over 10% of a small value.", "search": "Paths were searched with the potential PET-MAD (PET-MAD-S 1.6, learned from r²SCAN without spin), with D3(BJ) added. From 3 choices of reacting atoms it relaxed 112 poses with the bonds half made, tried to climb from 16 of them to saddles, and drove the bonds from 10 other starts, and found 26 paths, repeats included. 3 of the lowest paths were then tried in DFT. The record gives one that runs downhill from the gas if there is one, and otherwise the lowest, preferring those without side reactions. Each saddle has a negative curvature in DFT, and was followed down on both sides. A lower path, or another reaction altogether, may exist. Any barrier between the gas and the path's start wasn't searched for in DFT. Beside those counts, a second search from 40 new starts, with another learned potential, offered DFT one further path. The path that is given came from it. The lowest product was also sought by a second search, from new starts.", "clusters": "A value “on a cluster” is the slab's in HSE06-D3(BJ), plus the named method's less HSE06-D3(BJ)'s on H18O2Si7, which is cut from each structure around the reacting atoms, with H on its 14 cut bonds. A gas is its own cluster. Those runs are PySCF's, all-electron and scalar-relativistic (X2C), with density fitting and no counterpoise correction. The functionals are in x2c-TZVPPall with added diffuse functions, and the VV10 and rVV10 terms are evaluated on densities that were converged without them. CCSD(T) is on restricted Hartree–Fock orbitals in x2c-TZVPPall, with a frozen core, and without the empty natural orbitals that MP2 and HSE06 hardly fill. MP2 adds those orbitals and the step to x2c-QZVPPall with diffuse functions, without extrapolating. Whatever the cluster leaves out, such as most of a molecule's binding by dispersion, stays the hybrid's. As a test of the cut, the change from r²SCAN+rVV10 to HSE06-D3(BJ) in the barrier differs by 0.01 eV between cluster and slab, or 1% of that value. In six steps of deposition, ωB97M-V's values on a cluster lay a mean 0.07 eV (6%) from its values on the whole slab in our DFT code, mostly binding more, and 0.19 eV (25%) for one adsorption.", "zero_point_terms": "They are harmonic, from the vibrations of 13 atoms at and around the reacting bonds, with all the others held. DFT's are from central differences of 0.03 Å, which soften the turning of an X–H, so that a free H₂'s or HF's reads up to about 200i cm⁻¹. "}, "known_errors": ["Where 17 saddles from the same search were set against experiments, mostly for small molecules on silicon and metals, r²SCAN+rVV10's energy from the gas was off by 0.38 eV on average (70% of their mean size), and too low in 16. Against seven measured activation energies of eliminations from silanes, halodisilanes and germanes in the gas, r²SCAN+rVV10 with zero-point terms was off by 0.18 eV on average (8%), and missed our mark on the changes between like reactions (0.28 eV off, or about 100% of their mean size). On those molecules ωB97M-V (7%) and CCSD(T) (5%) met our marks. The highest step of one atom's removal didn't predict the measured activation energies of eight whole etches of Si and SiO₂, and missed our mark. Three of those, all by halogens or their atoms, had a stage for which no path to a stable product was found, and the other five were off by 0.8 eV on average (about 80%). These checks, and any counts of repeated searches, are from calculations in our DFT code, another code. The quickest 26 of 28 steps that were searched afresh in both codes had the same sort of outcome, though in one a search found only a part of the path. Their r²SCAN+rVV10 barriers and other energies differed by a mean 0.018 eV (under 2%), and by at most 0.05 eV but for two reaction energies (0.13 and 0.28 eV), whose searches probably found different products. The other 2 weren't compared.", "In a random 44 steps with a whole barrier, a harder search from another seed moved that by a mean 0.04 eV (3%), and lowered no highest saddle by over 0.05 eV, but in two it found only a barrier 0.3 or 0.5 eV (5 or 48%) higher. Of eight with a partial or stray path, it lowered one by 1.05 eV (75% of those barriers' mean). Of 11 with no barrier, it gave a saddle in one. ", "Energies are electronic ones, extrapolated to no smearing, with no zero-point, thermal or entropy terms and no spin–orbit coupling. They hold for this slab and coverage, and the slab's size wasn't varied for this case."], "reacting_bonds": {"mechanism_searched": "The reacting Si atom gains OH, and the Si atom from which it parts gains H.", "site_and_mechanism": "directly", "bonds_to_form": ["Si46–O77", "Si37–H78"], "bonds_to_break": ["O77–H78", "Si46–Si37"]}, "outcome": "One saddle was found on the path.", "values": [{"quantity": "barrier", "definition": "The energy of the saddle less that of the path's start.", "eV": {"r²SCAN+rVV10": 1.87, "CCSD(T) on a cluster": 2.16, "HSE06-D3(BJ)": 2.02, "rev-vdW-DF2": 1.85, "RPBE": 2.15, "ωB97M-V on a cluster": 2.02}, "agreement": "The slab's 3 methods with dispersion span 0.17 eV, or 9% of r²SCAN+rVV10's value.", "zero_point_term_to_add_eV": {"r²SCAN+rVV10": -0.11}}, {"quantity": "saddle's energy from the gas", "definition": "The energy of the saddle less that of the reactants apart. It's negative where the saddle lies below the gas's level.", "eV": {"r²SCAN+rVV10": 1.59, "CCSD(T) on a cluster": 1.91, "HSE06-D3(BJ)": 1.75, "rev-vdW-DF2": 1.58, "RPBE": 2.12, "ωB97M-V on a cluster": 1.77}, "agreement": "The slab's 3 methods with dispersion agree on the sign, and span 0.17 eV, or 11% of r²SCAN+rVV10's value. RPBE, without dispersion, has the same sign as r²SCAN+rVV10.", "zero_point_term_to_add_eV": {"r²SCAN+rVV10": -0.05}}, {"quantity": "reverse barrier", "definition": "The energy of the saddle less that of the path's end.", "eV": {"r²SCAN+rVV10": 1.67, "CCSD(T) on a cluster": 1.92, "HSE06-D3(BJ)": 1.66, "rev-vdW-DF2": 1.58, "RPBE": 1.58, "ωB97M-V on a cluster": 1.88}, "agreement": "The slab's 3 methods with dispersion span 0.09 eV, or 5% of r²SCAN+rVV10's value.", "zero_point_term_to_add_eV": {"r²SCAN+rVV10": -0.06}}, {"quantity": "adsorption energy", "definition": "The energy of the path's start less that of the reactants apart. It's negative where the gas binds, before it reacts. Only places near the reacting sites were searched.", "eV": {"r²SCAN+rVV10": -0.29, "CCSD(T) on a cluster": -0.24, "HSE06-D3(BJ)": -0.27, "rev-vdW-DF2": -0.27, "RPBE": -0.03, "ωB97M-V on a cluster": -0.25}, "agreement": "The slab's 3 methods with dispersion agree on the sign, and span 0.02 eV, or 7% of r²SCAN+rVV10's value.", "zero_point_term_to_add_eV": {"r²SCAN+rVV10": 0.06}}, {"quantity": "reaction energy", "definition": "The energy of the path's end less that of the reactants apart. It's negative where the step releases energy. The product is the minimum in which this path ends, and may not be the lowest.", "eV": {"r²SCAN+rVV10": -0.09, "CCSD(T) on a cluster": 0.0, "HSE06-D3(BJ)": 0.09, "rev-vdW-DF2": 0.0, "RPBE": 0.54, "ωB97M-V on a cluster": -0.12}, "agreement": "The slab's 3 methods with dispersion disagree on the sign, and span 0.18 eV. RPBE, without dispersion, has the opposite sign to r²SCAN+rVV10.", "zero_point_term_to_add_eV": {"r²SCAN+rVV10": 0.01}}, {"quantity": "reaction energy to the lowest product found", "definition": "The same equation's energy, to the lowest product found, which was built from another form of it by exchanging the places of unlike groups on one or two atoms, and relaxed by DFT. No path to that product was calculated. This case's series take this value. Its route or site: directly. In it Si37 is bonded to H78, Si31, Si49 and Si50; Si46 is bonded to O72, O77, Si45 and Si43; O77 is bonded to H79 and Si46; H78 is bonded to Si37.", "eV": {"r²SCAN+rVV10": -0.16, "HSE06-D3(BJ)": 0.02, "rev-vdW-DF2": -0.07, "RPBE": 0.47}, "agreement": "The slab's 3 methods with dispersion lie on both sides of zero, and span 0.18 eV, or 112% of r²SCAN+rVV10's value. RPBE, without dispersion, has the opposite sign to r²SCAN+rVV10."}], "rate_constants": {"about": "log₁₀ of rates in s⁻¹ over one saddle at one site, by harmonic transition-state theory. Each takes its method's energies, and r²SCAN+rVV10's quantum vibrations of the atoms that the zero-point terms cover, with those under 50 cm⁻¹ raised to that. The spread is that of the methods with dispersion. It isn't the whole error, since tunnelling, other paths, anharmonic motion and the other atoms' entropy are left out. None is given where a barrier is too low for the theory, or from a molecule that the method binds by under 3kT. They haven't been checked against measurements, and aren't rates of growth or etching.", "tables": [{"of": "From the gas over the saddle. It's for a free site and an ideal gas at 1 Torr, and holds while adsorbed molecules mostly desorb again. None is given where they would mostly fill the site.", "rates": [{"celsius": 25, "log10_per_second": {"r²SCAN+rVV10": -23.3, "CCSD(T) on a cluster": -28.8, "HSE06-D3(BJ)": -26.0, "rev-vdW-DF2": -23.2, "RPBE": -32.4, "ωB97M-V on a cluster": -26.3}, "spread_in_decades": 5.6}, {"celsius": 250, "log10_per_second": {"r²SCAN+rVV10": -12.3, "CCSD(T) on a cluster": -15.4, "HSE06-D3(BJ)": -13.8, "rev-vdW-DF2": -12.2, "RPBE": -17.4, "ωB97M-V on a cluster": -14.0}, "spread_in_decades": 3.2}, {"celsius": 600, "log10_per_second": {"r²SCAN+rVV10": -6.2, "CCSD(T) on a cluster": -8.1, "HSE06-D3(BJ)": -7.2, "rev-vdW-DF2": -6.2, "RPBE": -9.3, "ωB97M-V on a cluster": -7.3}, "spread_in_decades": 1.9}]}, {"of": "From the path's start over the saddle. The molecule can desorb instead, so this doesn't rank gases by how readily they react.", "rates": [{"celsius": 25, "log10_per_second": {"r²SCAN+rVV10": -18.3, "CCSD(T) on a cluster": -23.1, "HSE06-D3(BJ)": -20.8, "rev-vdW-DF2": -17.9, "RPBE": null, "ωB97M-V on a cluster": -20.8}, "spread_in_decades": 5.2}, {"celsius": 250, "log10_per_second": {"r²SCAN+rVV10": -5.7, "CCSD(T) on a cluster": -8.5, "HSE06-D3(BJ)": -7.1, "rev-vdW-DF2": -5.5, "RPBE": null, "ωB97M-V on a cluster": -7.1}, "spread_in_decades": 3.0}]}, {"of": "Backwards from the path's end over the saddle.", "rates": [{"celsius": 25, "log10_per_second": {"r²SCAN+rVV10": -14.4, "CCSD(T) on a cluster": -18.6, "HSE06-D3(BJ)": -14.2, "rev-vdW-DF2": -12.9, "RPBE": -12.8, "ωB97M-V on a cluster": -18.0}, "spread_in_decades": 5.7}, {"celsius": 250, "log10_per_second": {"r²SCAN+rVV10": -2.6, "CCSD(T) on a cluster": -5.0, "HSE06-D3(BJ)": -2.4, "rev-vdW-DF2": -1.7, "RPBE": -1.7, "ωB97M-V on a cluster": -4.6}, "spread_in_decades": 3.3}, {"celsius": 600, "log10_per_second": {"r²SCAN+rVV10": 3.7, "CCSD(T) on a cluster": 2.3, "HSE06-D3(BJ)": 3.8, "rev-vdW-DF2": 4.2, "RPBE": 4.2, "ωB97M-V on a cluster": 2.5}, "spread_in_decades": 1.9}]}]}, "states": {"about": "All of these are r²SCAN+rVV10's, unless a key names another method. An atom's number is its place in the cell, and a bonded neighbour is any atom within about 1.3 times the sum of the covalent radii, which at a saddle can be a mere contact. Energies count from the surface before the step, with any arriving gas far away. An imaginary wavenumber is from DFT's curvature along a direction that the optimiser's model gave, so its size is roughly a lower limit. Stiff vibrations are the harmonic ones above 1300 cm⁻¹, of the atoms around the reacting bonds alone. A slab's gap and edges are those of the whole thin slab at its k-points, surface states and underside included, so they aren't the material's own. Those points omit Γ, so they can overstate even the slab's gap, and serve only to compare states. Where a molecule has no bound empty level, its LUMO is a state of its box. The dipole is the whole cell's, and is positive where its positive end is on top. Bader's charges are left out where their basins were doubtful, and on a slab with covalent bonds between like atoms, where their signs can mislead. Hirshfeld's are on another scale, and are usually several times smaller. ", "in_order": [{"state": "the surface before the step", "is": "a minimum", "lengths_Å": {"Si46–Si37": 2.36}, "stiff_vibrations_per_cm": [2136, 2144], "bonded_neighbours_Å": {"Si37": "Si49 2.35, Si50 2.35, Si31 2.36, Si46 2.36", "Si46": "O72 1.66, Si45 2.34, Si37 2.36, Si43 2.36"}, "hirshfeld_charges_e": {"Si37": -0.01, "Si46": 0.16}, "gap_eV": {"r²SCAN+rVV10": 1.42, "HSE06-D3(BJ)": 1.84}, "band_edges_from_the_vacuum_eV": {"r²SCAN+rVV10": {"highest_filled": -4.88, "lowest_empty": -3.46}, "HSE06-D3(BJ)": {"highest_filled": -5.12, "lowest_empty": -3.28}}, "dipole_e_Å": 0.11}, {"state": "the arriving gas", "is": "a molecule of H₂O", "lengths_Å": {"O77–H78": 0.96}, "stiff_vibrations_per_cm": [1629, 3778, 3882], "bonded_neighbours_Å": {"O77": "H78 0.96, H79 0.96", "H78": "O77 0.96"}, "hirshfeld_charges_e": {"O77": -0.31, "H78": 0.15}, "homo_lumo_gap_eV": {"r²SCAN+rVV10": 7.19, "HSE06-D3(BJ)": 7.95}}, {"state": "the path's start", "is": "a minimum", "energy_eV": -0.29, "lengths_Å": {"Si46–O77": 4.12, "Si37–H78": 5.24, "O77–H78": 0.96, "Si46–Si37": 2.36}, "stiff_vibrations_per_cm": [1637, 2141, 2169, 3636, 3850], "bonded_neighbours_Å": {"Si37": "Si50 2.35, Si49 2.35, Si31 2.36, Si46 2.36", "Si46": "O72 1.67, Si45 2.34, Si43 2.36, Si37 2.36", "O77": "H78 0.96, H79 0.97", "H78": "O77 0.96"}, "hirshfeld_charges_e": {"Si37": -0.01, "Si46": 0.16, "O77": -0.31, "H78": 0.14}, "gap_eV": {"r²SCAN+rVV10": 1.42, "HSE06-D3(BJ)": 1.84}, "dipole_e_Å": -0.13}, {"state": "the saddle", "is": "a saddle", "energy_eV": 1.59, "lengths_Å": {"Si46–O77": 1.82, "Si37–H78": 1.82, "O77–H78": 1.13, "Si46–Si37": 3.11}, "angles_deg": {"H78–O77–Si46": 87, "Si37–Si46–O77": 67, "O77–H78–Si37": 164, "Si46–Si37–H78": 40}, "imaginary_wavenumber_per_cm": 647, "stiff_vibrations_per_cm": [1611, 2097, 2127, 3669], "bonded_neighbours_Å": {"Si37": "H78 1.82, Si31 2.32, Si50 2.33, Si49 2.34", "Si46": "O72 1.67, O77 1.82, Si45 2.33, Si43 2.34", "O77": "H79 0.97, H78 1.13, Si46 1.82", "H78": "O77 1.13, Si37 1.82"}, "hirshfeld_charges_e": {"Si37": -0.07, "Si46": 0.25, "O77": -0.15, "H78": 0.05}, "gap_eV": {"r²SCAN+rVV10": 1.24, "HSE06-D3(BJ)": 1.65}, "dipole_e_Å": 0.39}, {"state": "the path's end", "is": "a minimum", "energy_eV": -0.09, "lengths_Å": {"Si46–O77": 1.67, "Si37–H78": 1.5, "O77–H78": 2.32, "Si46–Si37": 3.29}, "stiff_vibrations_per_cm": [2084, 2152, 2158, 3816], "bonded_neighbours_Å": {"Si37": "H78 1.50, Si31 2.31, Si50 2.32, Si49 2.33", "Si46": "O72 1.67, O77 1.67, Si45 2.37, Si43 2.37", "O77": "H79 0.96, Si46 1.67", "H78": "Si37 1.50"}, "hirshfeld_charges_e": {"Si37": 0.07, "Si46": 0.28, "O77": -0.27, "H78": -0.09}, "gap_eV": {"r²SCAN+rVV10": 1.49, "HSE06-D3(BJ)": 1.91}, "dipole_e_Å": 0.33}]}, "structures": {"about": "Positions in Å of the reacting groups and the atoms that hold them, with the vacuum along +z. The minima and saddles are r²SCAN+rVV10's. The slab is periodic in its plane, so two bonded atoms may be printed a cell apart.", "the path's start": "Si31 5.76 5.55 11.42; Si37 5.76 5.55 13.78; Si43 1.93 5.55 13.78; Si45 3.85 2.20 13.74; Si46 3.84 4.40 14.53; Si49 7.69 4.44 14.54; Si50 5.77 7.77 14.52; O72 3.85 4.23 16.19; O77 5.92 3.25 17.89; H78 6.11 2.31 17.88; H79 5.24 3.37 17.21", "the saddle": "Si31 5.76 5.54 11.38; Si37 5.71 5.52 13.70; Si43 1.89 5.57 13.85; Si45 3.81 2.16 13.82; Si46 3.28 4.10 15.01; Si49 7.68 4.50 14.44; Si50 5.80 7.72 14.45; O72 2.33 3.44 16.21; O77 4.47 4.75 16.23; H78 5.12 5.03 15.34; H79 4.89 4.05 16.76", "the path's end": "Si31 5.83 5.59 11.30; Si37 5.83 5.58 13.61; Si43 1.86 5.51 13.87; Si45 3.77 2.17 13.87; Si46 3.31 4.12 15.13; Si49 7.63 4.41 14.49; Si50 5.71 7.72 14.50; O72 2.35 3.46 16.33; O77 4.51 4.87 16.01; H78 4.54 4.83 13.69; H79 4.52 4.65 16.94"}, "run_times": ["relaxations with the learned potential PET-MAD and D3(BJ) (76 atoms): 61 s on 8 vCPUs (AMD EPYC).", "search for the step's paths with the learned potential PET-MAD and D3(BJ) (79 atoms): 1,095 s on 16 vCPUs (AMD EPYC).", "starts for a second search with the learned potential PET-MAD and D3(BJ) (79 atoms): 295 s on 8 vCPUs (AMD EPYC).", "searches for saddles and their ends with a learned potential, and not DFT (79 atoms): 53 s on one shared H100.", "single points on a second search's paths with the learned potential PET-MAD and D3(BJ) (79 atoms): 41 s on 4 vCPUs (Intel Xeon).", "search for the lowest product with the learned potential PET-MAD and D3(BJ) (79 atoms): 287 s on 16 vCPUs (AMD EPYC).", "first guesses at the step's saddles with the learned potential PET-MAD and D3(BJ) (79 atoms): 365 s on 16 vCPUs (AMD EPYC).", "relaxations with a learned potential, and not DFT (79 atoms): 68 s on one shared H100.", "checks of the proposed structures with the learned potential PET-MAD and D3(BJ) (79 atoms): 25 s on 8 vCPUs (AMD EPYC).", "single points of a molecule or a capped cluster in HSE06-D3(BJ), ωB97M-V, r²SCAN+rVV10, in a triple-zeta basis, in PySCF, 5 runs (3 to 27 atoms): 12 to 318 s each on 8 vCPUs (AMD EPYC).", "CCSD(T) of a molecule or a capped cluster in a triple-zeta basis, with MP2 in a quadruple-zeta one, in PySCF, 4 runs (24 to 27 atoms): 745 to 2,537 s each on 16 vCPUs (AMD EPYC).", "CCSD(T) of a molecule or a capped cluster in a triple-zeta basis, with MP2 in a quadruple-zeta one, in PySCF (3 atoms): 6 s on 8 vCPUs (AMD EPYC)."]}